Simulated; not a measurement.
{"material": "amorphous Si₈₈C₇H₅ at 2.243 g/cm³", "nominal_atomic_percent": {"C": 7.0, "H": 5.0, "Si": 88.0}, "how_its_cells_were_made": "Learned potentials (NEPs) cooled 6 melts of about 105 atoms (starting temperature 2200 to 2500 K) at 4.9 to 330 K/ps, at the stated density. Of several coolings of each, the amorphous one of lowest energy was annealed by the learned potential PET-MAD. The amorphous ones were 5 from NEP89 and 1 from the NEP fitted to PBEsol. VASP, in r²SCAN+rVV10 without spin, then relaxed each glass's atoms at 0 K. Springs hindered gas molecules from forming while it was hot. The density is an input. So fast a quench leaves far more dangling bonds than a real film has, and the composition may really crystallise or unmix.", "cell": "Number 1 of 6. One cell's values scatter about the glass's.", "atoms_in_the_cell": {"C": 7, "H": 6, "Si": 93}, "structure": {"method": "A learned potential's quench, last relaxed in r²SCAN+rVV10 by our DFT code.", "cubic_cell_side_angstrom": 12.6, "positions_angstrom": {"C": [[4.03, 11.43, 1.86], [3.79, 9.68, 5.7], [1.55, 11.06, 4.66], [4.7, 10.0, 4.44], [2.58, 8.45, 3.22], [2.59, 12.03, 4.72], [4.43, 10.2, 1.41]], "H": [[2.28, 0.47, 4.84], [5.77, 10.01, 4.69], [0.51, 11.39, 4.66], [12.35, 11.56, 2.73], [1.88, 8.75, 2.43], [8.02, 10.08, 4.67]], "Si": [[11.45, 2.77, 2.57], [3.23, 8.41, 11.19], [2.51, 6.03, 8.47], [4.2, 5.21, 2.95], [5.08, 11.4, 10.46], [7.06, 3.27, 3.54], [9.71, 0.99, 2.56], [8.65, 5.88, 11.01], [5.22, 5.34, 11.13], [4.32, 3.05, 6.12], [8.4, 5.21, 0.62], [5.63, 3.47, 12.49], [12.3, 4.38, 11.73], [9.67, 9.33, 10.05], [5.04, 3.77, 9.38], [6.63, 0.09, 7.87], [9.53, 4.66, 6.08], [11.32, 10.42, 8.89], [2.47, 4.13, 7.0], [11.54, 6.27, 8.8], [3.67, 2.23, 12.38], [8.58, 12.55, 11.63], [2.06, 9.28, 4.85], [11.42, 3.36, 6.47], [7.27, 7.26, 1.08], [9.92, 10.33, 7.03], [9.09, 8.26, 2.23], [6.68, 2.66, 10.57], [10.15, 0.07, 6.8], [8.3, 5.13, 4.19], [11.65, 5.17, 2.69], [11.26, 0.12, 8.88], [4.86, 0.77, 6.55], [10.61, 0.89, 10.93], [0.78, 4.04, 5.43], [6.81, 0.39, 10.2], [3.23, 2.35, 10.06], [0.42, 6.02, 4.37], [4.84, 9.79, 12.21], [8.02, 1.24, 4.31], [4.36, 8.96, 2.87], [12.59, 6.08, 0.76], [2.62, 1.8, 2.82], [0.06, 2.55, 0.58], [1.18, 9.51, 11.38], [4.68, 8.78, 7.14], [12.25, 0.35, 12.5], [7.42, 3.14, 1.24], [8.22, 1.32, 6.66], [10.44, 8.43, 5.82], [6.68, 7.07, 10.25], [5.72, 0.74, 4.28], [2.15, 3.28, 1.15], [5.67, 7.03, 2.72], [2.3, 5.6, 1.25], [7.69, 7.25, 8.08], [1.71, 4.93, 10.48], [4.64, 2.94, 3.81], [11.89, 3.89, 8.69], [1.99, 11.49, 8.24], [3.12, 0.23, 1.01], [0.2, 7.98, 5.68], [3.35, 11.43, 6.39], [6.99, 6.96, 4.65], [4.2, 11.69, 3.7], [5.84, 4.4, 7.26], [4.14, 7.65, 9.14], [2.43, 6.59, 3.41], [10.56, 7.26, 10.7], [3.18, 6.19, 11.83], [11.98, 8.21, 12.4], [0.84, 9.58, 9.04], [7.89, 0.88, 1.08], [0.59, 2.14, 4.03], [0.74, 7.49, 7.93], [0.65, 0.77, 7.84], [8.1, 9.51, 8.33], [8.79, 10.23, 11.96], [10.43, 9.69, 0.96], [5.91, 6.77, 6.67], [5.97, 10.45, 8.37], [12.02, 1.16, 5.88], [3.03, 12.5, 10.06], [1.42, 2.85, 8.63], [8.54, 3.86, 9.81], [1.65, 11.86, 11.94], [8.06, 3.57, 7.5], [11.22, 11.83, 1.79], [6.88, 8.75, 11.94], [10.64, 3.19, 10.52], [9.59, 6.0, 2.44], [8.57, 8.7, 4.42], [9.82, 6.64, 7.26]]}}, "density": {"method": "It's an input.", "g_per_cm3": 2.24}, "pressure": {"method": "The static pressure at that density, in r²SCAN+rVV10 by our DFT code.", "known_error": "It was within 1.5 GPa of VASP's in 19 films. It depends on the quench, and isn't a prediction of a deposited film's stress.", "gpa": 0.8}, "thermal_conductivity": {"method": "Calculated by the harmonic theory of Allen and Feldman, in r²SCAN+rVV10 without spin, by our plane-wave PAW DFT code. That relaxed the cell's atoms again at its volume, to 0.003 eV/Å, and found its force constants by perturbation theory, at 500 eV and the k-point (¼, ¼, ¼). They were interpolated to 4×4×4 wavevectors. The long-ranged forces of the Born charges are left out in this cell, where the filled and empty levels at that k-point, which may be a defect's, lie within 0.5 eV, and the levels there are smeared by 0.05 eV. A mode's diffusivity sums its couplings to the others by the heat flux, and we gave that sum's delta function a Gaussian's standard deviation of 1.1 meV, which is four spacings of the lower half of the modes. The modes have Bose–Einstein statistics, and the structure is frozen at every temperature. Anharmonicity, the long free paths of sound waves, any electrons' heat and a film's interfaces are left out.", "known_error": "It failed its check, and can read far too low. For 17 films of silicon nitride, silicon and carbon at room temperature, it gave a median 0.7 of the measured value, and 0.4 to 1.0 for eight in ten. It told them apart no better than one constant does. Hydrogenated silicon came out at a third of the measured value, and a bulk diamond-like carbon at under a tenth. Three carbon films read 0.8 to 1.5 at room temperature, and 0.4 to 0.9 at 100 K.", "cautions": ["Some of these results are doubtful; see the notes after them."], "at_300_k_w_per_m_k": 0.731, "along_x_y_and_z_at_300_k_w_per_m_k": [0.69, 0.837, 0.664], "by_temperature_w_per_m_k": {"100 K": 0.433, "150 K": 0.573, "200 K": 0.653, "250 K": 0.701, "300 K": 0.731, "400 K": 0.763, "500 K": 0.78, "600 K": 0.789}, "notes_on_the_results": {"cautions": ["In this cell, halving or doubling the Gaussian changes the value at 100 K by 12%."]}}, "run_times": ["r²SCAN+rVV10 relaxation, perturbation theory and Allen–Feldman sums in our DFT code (106 atoms): 1,525 s on 16 vCPUs (AMD EPYC)."]}